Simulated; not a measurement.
{"formula": "ScZr2TiCo2", "space_group": "Ibam", "property": "electric field gradients and quadrupole couplings", "method": {"name": "r²SCAN", "program": "dft", "known_error": "In our tests on 74 crystals, 83 quadrupole couplings of various elements lay typically 10% from the measured ones, and within 25% four times in five, though small ones can be far off."}, "notes": ["The gradients are for atoms at rest. Vzz is the tensor's principal value of largest size. A coupling is the size of eQVzz/h, for the isotope's tabulated quadrupole moment Q (Stone, IAEA, INDC(NDS)-0833, 2021).", "The remaining notes are on the crystal's structure and ground state.", "r²SCAN puts the magnetic metals Cr, Fe and Co too low in energy beside many of their compounds, so one that has been made can seem unstable, most of all where that element is among its competing phases."], "caution": "Some of these results are doubtful; see the notes after them.", "structure": {"cell": {"a": 5.937, "b": 12.103, "c": 5.91}, "sites": [["Sc", "4a", 0, 0, 0.25], ["Zr", "8j", 0.2255, 0.3102, 0], ["Ti", "4b", 0.5, 0, 0.25], ["Co", "8j", 0.2261, 0.6172, 0]], "relaxed_in": "r²SCAN", "starting_structure": "a calculated one from the Alexandria database"}, "values": {"sites": {"Sc": {"Vzz_1e21_V_per_m2": -1.68, "asymmetry": 0.97, "Vzz_axis": "along a", "isotope": "45Sc", "quadrupole_coupling_size_MHz": 8.93, "highest_NQR_line_MHz": 1.72}, "Zr": {"Vzz_1e21_V_per_m2": 7.04, "asymmetry": 0.07, "isotope": "91Zr", "quadrupole_coupling_size_MHz": 30.0, "highest_NQR_line_MHz": 8.98}, "Ti": {"Vzz_1e21_V_per_m2": 2.25, "asymmetry": 0.1, "isotope": "49Ti", "quadrupole_coupling_size_MHz": 13.4, "highest_NQR_line_MHz": 2.87}, "Co": {"Vzz_1e21_V_per_m2": 6.59, "asymmetry": 0.22, "isotope": "59Co", "quadrupole_coupling_size_MHz": 66.9, "highest_NQR_line_MHz": 14.3}}}, "ground_state": {"method": "r²SCAN", "program": "dft", "energy_above_hull_meV_per_atom": 157, "magnetic_order": "none"}, "notes_on_the_results": {"notes": ["At Zr, Ti and Co, a coarser mesh of k-points may change the gradient by up to a quarter, or by 0.04 × 10²¹ V/m² where it is small.", "Where the asymmetry is near 1, Vzz's sign and axis say little."]}, "run_times": {"this_property": ["r²SCAN single point with electric field gradients, 2 runs (12 atoms): 20 s (432 k-points) and 31 s (864 k-points) on 16 vCPUs (Intel Xeon)."]}}